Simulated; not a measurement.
{"formula": "Y11Ir5O28", "space_group": "P1", "property": "magnetic moments under pressure", "method": {"name": "r²SCAN, from cells of slightly less and more volume with the shape and atoms relaxed, at 0 K", "program": "The DFT code (and the DFT code for the ground state's spin–orbit coupling)", "known_error": "In our tests of r²SCAN on three strongly magnetic metals, the net moment's fall with pressure was within 12% of the measured one in two of them, but three times too small in YFe₂, and in 29 crystals whose d ln m/d ln V was 1 or more, another meta-GGA found no magnetic order in half, and typically differed by a factor of two in the rest."}, "notes": ["The values leave out spin–orbit coupling.", "The remaining notes are on the crystal's structure and ground state.", "Without a U, r²SCAN can turn an insulating oxide or halide with moments into a metal.", "The magnetic orders were compared without spin–orbit coupling, which is strong on Ir, and can change which is lowest.", "r²SCAN can give a metal moments that are too large, or that the real one lacks, and can choose the wrong order."], "caution": "Some of these results are doubtful; see the notes after them.", "structure": {"cell": {"a": 6.387, "b": 7.31, "c": 12.707, "alpha": 106.58, "beta": 100.14, "gamma": 89.99}, "sites": [["Y", "1a", 0, 0, 0], ["Y", "1a", 0.004, 0.0183, 0.5224], ["Y", "1a", 0.0358, 0.5139, 0.033], ["Y", "1a", 0.0406, 0.503, 0.5093], ["Y", "1a", 0.2416, 0.884, 0.7654], ["Y", "1a", 0.3026, 0.3872, 0.7637], ["Y", "1a", 0.503, 0.7653, 0.0247], ["Y", "1a", 0.5197, 0.2618, 0.5149], ["Y", "1a", 0.521, 0.2606, 0.0168], ["Y", "1a", 0.74, 0.1362, 0.2707], ["Y", "1a", 0.801, 0.6356, 0.2671], ["Ir", "1a", 0.2757, 0.8843, 0.2713], ["Ir", "1a", 0.2759, 0.3864, 0.2687], ["Ir", "1a", 0.5211, 0.762, 0.5165], ["Ir", "1a", 0.7647, 0.1333, 0.7635], ["Ir", "1a", 0.7666, 0.6353, 0.762], ["O", "1a", 0.0443, 0.5864, 0.7085], ["O", "1a", 0.0491, 0.1411, 0.7217], ["O", "1a", 0.1634, 0.6153, 0.2303], ["O", "1a", 0.1811, 0.8341, 0.1081], ["O", "1a", 0.181, 0.273, 0.108], ["O", "1a", 0.225, 0.2816, 0.5741], ["O", "1a", 0.2427, 0.8009, 0.577], ["O", "1a", 0.3119, 0.9788, 0.9471], ["O", "1a", 0.3188, 0.4734, 0.9483], ["O", "1a", 0.3693, 0.5041, 0.4318], ["O", "1a", 0.3837, 0.1591, 0.3144], ["O", "1a", 0.4083, 0.9288, 0.4273], ["O", "1a", 0.483, 0.1298, 0.8025], ["O", "1a", 0.489, 0.6815, 0.8112], ["O", "1a", 0.5575, 0.8411, 0.2261], ["O", "1a", 0.5579, 0.3891, 0.2272], ["O", "1a", 0.6315, 0.5966, 0.6071], ["O", "1a", 0.6615, 0.3624, 0.7196], ["O", "1a", 0.6734, 0.0173, 0.6014], ["O", "1a", 0.7174, 0.0405, 0.0849], ["O", "1a", 0.7235, 0.5484, 0.0842], ["O", "1a", 0.7987, 0.7205, 0.4557], ["O", "1a", 0.8191, 0.2401, 0.4604], ["O", "1a", 0.8502, 0.2418, 0.9263], ["O", "1a", 0.8753, 0.9037, 0.8002], ["O", "1a", 0.8819, 0.6758, 0.9173], ["O", "1a", 0.9914, 0.3816, 0.3125], ["O", "1a", 0.9966, 0.9339, 0.3222]], "relaxed_in": "r²SCAN", "starting_structure": "a guess, made by putting other elements into another crystal's structure, and relaxing or resizing it with learned potentials"}, "values": {"log_moment_slope_with_log_volume": null, "hydrostatic_bulk_modulus_GPa": 179}, "ground_state": {"method": "r²SCAN", "program": "The DFT code, and the DFT code for spin–orbit coupling, in r²SCAN's locally collinear form", "energy_above_hull_meV_per_atom": 7, "magnetic_order": "ferrimagnetic", "kind_of_order_is_decided_in_this_method": false}, "notes_on_the_results": {"notes": ["Those differ slightly, which adds to the error of any difference between the runs, and can by itself fail a check.", "With 2% less and more volume (steps of 0.02 in ln V), and the shape and atoms relaxed, in the same magnetic order, the pressure changes by +3.75 and −3.42 GPa, which is a bulk modulus of 179 GPa. Each 1% of volume changes a by 0.44%, b by 0.26% and c by 0.33%, and the angles too.", "The remaining notes are on the crystal's structure and ground state.", "The magnetic order is undecided, since the lowest states are too close to rank with confidence.", "With the coupling, single spins ended up to 16° from their starting order and axis, so its changes include that. The spins' common axis was held where it started, and another may be lower in energy.", "With spin–orbit coupling, Ir's spin density can point many ways within each atom, and r²SCAN has no unique form for that. The run with it takes the locally collinear form, which follows the spin's direction at each point. The gap and Ir's spin can depend strongly on that choice, and on the code. The projected form, which is the DFT code's default and takes only the spin along one axis, tends to give narrower gaps, and the multicollinear form wider ones. None is known to be the most accurate."]}, "run_times": {"this_property": ["r²SCAN relaxation in a fixed cell, 4 runs (44 atoms, 192 k-points, spin-polarised): from 82 min (4 steps) to 2.6 h (14 steps) on 16 vCPUs, summing to 8.8 h.", "r²SCAN relaxation in a fixed cell, 5 runs (44 atoms, 192 k-points, spin-polarised): from 9.8 min (7 steps) to 31 min (8 steps) on 16 vCPUs (Intel Xeon), summing to 1.7 h.", "Together these used 169 vCPU-hours."]}}